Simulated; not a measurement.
{"formula": "MgTiRhIn", "space_group": "P4mm", "property": "magnetic moments under pressure", "method": {"name": "r²SCAN, from cells of slightly less and more volume with the shape and atoms relaxed, at 0 K", "program": "dft", "known_error": "In our tests of r²SCAN on three strongly magnetic metals, the net moment's fall with pressure was within 12% of the measured one in two of them, but three times too small in YFe₂, and in 29 crystals whose d ln m/d ln V was 1 or more, another meta-GGA found no magnetic order in half, and typically differed by a factor of two in the rest."}, "caution": "The crystal's structure or ground state is in some doubt; see the notes after the results.", "values": {"log_moment_slope_with_log_volume": 5.77, "hydrostatic_bulk_modulus_GPa": 86.1}, "structure": {"cell": {"a": 3.066, "c": 7.531}, "sites": [["Mg", "1a", 0, 0, 0], ["Ti", "1a", 0, 0, 0.4179], ["Rh", "1b", 0.5, 0.5, 0.2279], ["In", "1b", 0.5, 0.5, 0.6931]], "relaxed_in": "r²SCAN", "starting_structure": "a calculated one from the Alexandria database"}, "ground_state": {"method": "r²SCAN", "program": "dft", "energy_above_hull_meV_per_atom": 17, "magnetic_order": "antiferromagnetic", "kind_of_order_is_decided_in_this_method": false}, "notes_on_the_results": {"notes": ["With 2% less and more volume (steps of 0.02 in ln V), and the shape and atoms relaxed, in the same magnetic order, the pressure changes by +1.79 and −1.65 GPa, which is a bulk modulus of 86.1 GPa. Each 1% of volume changes a by 0.17% and c by 0.66%.", "The integral of the spin density's size, which is 0.09 μB per atom, changes by −12.79% when squeezed and by +10.30% when stretched, so d ln m/d ln V is 5.77.", "The remaining notes are on the crystal's structure and ground state.", "The magnetic order is undecided, since the lowest states are too close to rank with confidence. DFT often gives a metal weak moments that the real one lacks, so this one's may not be real."]}, "run_times": {"this_property": ["r²SCAN relaxation in a fixed cell, 7 runs (8 atoms, 676 k-points, spin-polarised): from 22 s (1 step) to 77 s (4 steps) on 16 vCPUs (Intel Xeon), summing to 4.5 min."]}}